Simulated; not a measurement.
{"what": "Modifying a surface, as before an etch: added HBr, on bare monoclinic ZrO₂(-111)", "coverage": "9 HBr molecules in the cell, which is 6.8 per nm², or 3 for each (1×1) cell of the unreconstructed face", "series": "The coverage changes, through 1, 2, 4, 7, 9 and 14 in the cell.", "method": "Plane-wave PAW DFT in our DFT code, with a smooth cutoff centred on 570 eV, a Γ-centred 2×2 mesh, a dipole correction, and Gaussian smearing of 0.02 eV, extrapolated to zero. Slabs and gases were relaxed in r²SCAN+rVV10. RPBE, rev-vdW-DF2 and HSE06 are single points on the r²SCAN+rVV10 structures and lattice, and of those only rev-vdW-DF2 has dispersion. The cell keeps the untreated lattice, so a modified layer can be strained. Energies have no zero-point, thermal or spin–orbit terms, and none is a barrier. Each slab's energy had a search for lower electronic states, spin-polarised ones included (a lighter one in HSE06). Each gas is the lowest of a few shapes, in each functional's own lowest spin, which needn't be the measured ground state.", "starting_surface": "Zr₃₆O₇₂, over 133.1 Å². The slab was cut from the bulk crystal, with 3 trilayers, of which the lowest is held. Its back is bare and relaxed.", "search": "Basin hopping with short anneals, on the learned potentials PET-MAD-XS and PET-MAD-S (1.6), which have no spin, tried 23,745 structures, with the added atoms on the surface, in its bonds and beneath it. From the lowest, 200 more were tried on another learned potential. The lowest structures on like materials, at a neighbouring coverage (after a further search) and with other added elements were also tried here, first on a learned potential. The surface's own atoms could move, but none was added or lost. A structure didn't count if a molecule had come off (but for a hydride that hydrogen bonds hold), if two like added atoms had bonded, if one lay among the held atoms, or if it stood over 6 Å above the starting top. DFT calculated 20 of them and relaxed 14, with PET-MAD-S choosing the optimiser's steps. The lowest in this cell needn't be the real surface's form, nor one that it can reach.", "known_errors": "This surface's values haven't been checked against measurements. On elemental metals, r²SCAN+rVV10 overbound 14 measured adatoms by a mean 12% of their bonds (0.41 eV), and RPBE erred by 5%. Against nine measured enthalpies of reactions among main-group gases, the bare electronic energies were off by a mean 2% (0.16 eV) in r²SCAN+rVV10, 8% in RPBE, 5% in rev-vdW-DF2 and 2% in HSE06. Against four of tungsten's fluorides, which also lack spin–orbit coupling, r²SCAN+rVV10 overbound by a mean 7% (0.9 eV). Removal energies haven't been checked against measurements, and aren't etch rates. They can jump by several eV between coverages, with how well the hole heals. Of about 1,600 whose remaining atoms another calculation also reached, a fifth were over 10% lower with the rest in its lowest known form. RPBE's removal energies can be far below the others'. In one test each on Si, TiN and HfO₂, relaxing the slabs in RPBE at its own volume raised them by 1, 5 and 19% (up to 0.65 eV), which closed under a fifth of that difference. A second search, twice as hard and from another seed, ended over 0.05 eV a cell above or below the first in 3 of 78 plain overlayers, and in 33 of 76 rebuilt layers. Those 33 differed by a median 3% of the mean reaction energy (0.04 eV), and four by over 10%. On the same structures and one k-point, VASP differed from our DFT code by a mean 0.7% in both 173 reaction energies (0.01 eV) and 100 removal energies (0.03 eV). Lower structures can still have been missed. A rebuilt layer's shift of levels depends on the structure that its search ended in, which all the methods share. In 76 such layers a second search moved it by a mean 22% (0.24 eV) in r²SCAN+rVV10, and by up to 2 eV, with a change of sign. It moved 78 plain overlayers' shifts by a mean 4%, and seven of those by 0.05 to 0.5 eV.", "lowest_structure_in_r²SCAN+rVV10": "Back bonds broken in the cell: 6. Added atoms that lie beneath a neighbour, other than H on N, O or a halogen: 0. Still whole: 0 of the 9 HBr. New bonds among the surface's own atoms: 3 Zr–O. Formed, and still on the surface: 3 H₂O (3 bonded to an atom of the surface).", "reaction_energies_eV (negative is downhill)": [{"reaction": "HBr(g) → HBr(surface, split or whole)", "mean_from_the_starting_surface": {"r²SCAN+rVV10": -1.47, "RPBE": -0.54, "rev-vdW-DF2": -1.25, "HSE06": -1.13}, "methods_on_its_sign": "they agree", "mean_from_7_to_9_in_the_cell": {"r²SCAN+rVV10": -0.49, "RPBE": 0.48, "rev-vdW-DF2": -0.34, "HSE06": -0.15}}], "taking_off_an_atom": {"about": "The energy to take one atom of the surface into the gas, alone or with ligands from within 5 Å. PET-MAD-S ranked up to 12 unlike atoms that have enough within that reach, mostly with only their own and the nearest others, and DFT relaxed what the easiest of those left behind. That had no further search, so each value is an upper bound on its reaction's energy in this cell. A lone atom was taken from a modified site. Bonds and moves are net changes, since a like atom can drop into the hole. Only these products were tried.", "from_this_surface": [{"leaves_as": "ZrBr₄(g)", "its_unpaired_electrons_in_r²SCAN+rVV10": 0, "energy_eV": {"r²SCAN+rVV10": 4.6, "RPBE": 0.17, "rev-vdW-DF2": 3.86, "HSE06": 2.9}, "methods_on_the_sign": "they agree", "bonds_cut": {"Zr–O": 6, "Zr–Br": 3}, "its_ligands": "It had 1 of its 4 ligands, and took 3 from other atoms.", "atoms_tried": 4, "largest_move_of_the_rest_Å": 1.76}, {"leaves_as": "H₂O(g)", "its_unpaired_electrons_in_r²SCAN+rVV10": 0, "energy_eV": {"r²SCAN+rVV10": 1.11, "RPBE": 0.45, "rev-vdW-DF2": 0.99, "HSE06": 0.85}, "methods_on_the_sign": "they agree", "bonds_cut": {"Zr–O": 1}, "net_bonds_gained_by_the_rest": {"Zr–Br": 1}, "its_ligands": "It had 2 of its 2 ligands already.", "atoms_tried": 6, "largest_move_of_the_rest_Å": 1.67}]}, "the_modified_layer": {"about": "All in r²SCAN+rVV10, as means over each group. For the surface's own atoms, two numbers are the values before and after the modification. Bonds are judged by distance. A back bond joins two of the starting surface's atoms, other than H and terminal groups, and counts as broken once it's 25% longer or another atom has gone into it. ICOHP (more negative for a stronger covalent bond, and not a bond energy) and the bond order ICOBI come from our DFT code's own, still provisional projection, and compare only between bonds of the same elements. Bader's charges are left out where their basins are in doubt. Löwdin's depend on the projection, and show only trends.", "added_atoms": [{"atoms": "6 Br, bonded to 1 Zr", "height_over_those_Å": 2.67, "Bader_charge_e": -0.63, "Löwdin_charge_e": -0.37, "Br–Zr": {"length_Å": 2.751, "ICOHP_eV": -2.99, "ICOBI": 0.57}}, {"atoms": "3 Br, bonded to 2 Zr", "height_over_those_Å": 1.96, "Bader_charge_e": -0.6, "Löwdin_charge_e": -0.2, "Br–Zr": {"length_Å": 2.71, "range_Å": [2.64, 2.78], "ICOHP_eV": -3.09, "ICOBI": 0.54}}, {"atoms": "9 H, bonded to 1 O", "height_over_those_Å": 0.62, "Bader_charge_e": 0.61, "Löwdin_charge_e": 0.37, "H–O": {"length_Å": 0.994, "ICOHP_eV": -8.55, "ICOBI": 0.68}}], "lowest_and_highest_added_atom_over_the_starting_top_Å": [0.43, 1.77], "mean_distance_to_the_nearest_like_added_atom_Å": {"Br": 3.41, "H": 1.8}, "the_surface's_atoms": [{"atoms": "3 O, bonded to 1 H of the added atoms", "rise_Å": 0.0, "Bader_charge_e": [-1.36, -1.35], "change_of_Löwdin_charge_e": 0.1, "back_bonds_an_atom": {"before": 3.0, "kept": 3.0}, "kept_back_bonds": {"to": "Zr", "length_Å": [2.212, 2.248], "ICOHP_eV": [-3.96, -3.05], "ICOBI": [0.568, 0.366]}}, {"atoms": "3 O, bonded to 2 H of the added atoms", "rise_Å": 0.84, "Bader_charge_e": [-1.21, -1.26], "change_of_Löwdin_charge_e": 0.02, "back_bonds_an_atom": {"before": 2.0, "kept": 0.0, "broken": 2.0, "new": {"Zr": 1.0}}}, {"atoms": "6 Zr, bonded to 1 Br of the added atoms", "rise_Å": -0.1, "Bader_charge_e": [2.65, 2.62], "change_of_Löwdin_charge_e": -0.11, "back_bonds_an_atom": {"before": 6.5, "kept": 6.0, "broken": 0.5}, "kept_back_bonds": {"to": "O", "length_Å": [2.183, 2.145], "ICOHP_eV": [-3.89, -4.11], "ICOBI": [0.522, 0.523]}}, {"atoms": "3 Zr, bonded to 2 Br of the added atoms", "rise_Å": 0.08, "Bader_charge_e": [2.65, 2.59], "change_of_Löwdin_charge_e": -0.16, "back_bonds_an_atom": {"before": 6.0, "kept": 5.0, "broken": 1.0}, "kept_back_bonds": {"to": "O", "length_Å": [2.188, 2.128], "ICOHP_eV": [-3.92, -4.25], "ICOBI": [0.531, 0.546]}}], "broken_back_bonds_in_the_cell": 6}, "levels_eV": {"about": "The edges are the highest filled and lowest empty levels on the mesh, from the vacuum over the top face. The whole slab's are often states of its untreated back, so the upper half's take only levels with a third or more of their weight above about the starting slab's middle, and can jump by 1 eV or more as a level crosses that share. They are a thin slab's, which may be surface states, and aren't the bulk's ionisation energy or electron affinity.", "edges": {"r²SCAN+rVV10": {"before": {"whole_slab": [-6.85, -2.73], "upper_half": [-6.86, -2.73]}, "after": {"whole_slab": [-7.25, -4.57], "upper_half": [-7.25, -4.57]}}, "HSE06": {"before": {"whole_slab": [-7.54, -2.34], "upper_half": [-7.55, -2.34]}, "after": {"whole_slab": [-7.73, -4.23], "upper_half": [-7.73, -4.23]}}}, "rise_of_the_vacuum_level_over_the_held_atoms'_potential": {"r²SCAN+rVV10": 1.64, "RPBE": 1.58, "rev-vdW-DF2": 1.44, "HSE06": 1.68}}, "other_structures": {"others_that_r²SCAN+rVV10_relaxed_to_within_0.01_to_0.2_eV_a_cell": 3, "some_with_other_sites_or_bonds (which needn't be the next lowest)": [{"r²SCAN+rVV10_energy_above_this_one_eV_a_cell": 1.35, "added_atoms": "7 Br bonded to 1 Zr; 7 H bonded to 1 O; 2 Br bonded to 1 H; 2 H bonded to 1 Br. Broken bonds of the surface's own: 0."}]}, "structure": {"about": "Relaxed in r²SCAN+rVV10, in Cartesian Å, and without its 63 deepest atoms.", "cell": [[11.97, 0.0, 0.0], [-4.981, 11.115, 0.0], [0.0, 0.0, 28.0]], "added": ["Br 4.12 7.46 12.58", "Br 9.77 3.76 12.58", "Br 3.45 0.05 12.58", "Br 4.73 3.39 12.40", "Br 5.40 10.80 12.40", "Br -0.92 7.10 12.40", "H 2.49 6.29 12.16", "H 8.14 2.58 12.16", "H -3.16 9.99 12.16", "H 0.92 6.06 12.01", "H 7.24 9.77 12.01", "H 6.57 2.36 12.01", "Br 0.75 2.64 11.54", "Br 1.42 10.05 11.54", "Br 7.07 6.35 11.54", "H 4.17 5.20 11.24", "H 9.82 1.49 11.24", "H -1.48 8.90 11.24"], "others": ["O 1.80 5.79 11.64", "O 7.45 2.08 11.64", "O -3.85 9.49 11.64", "O 4.05 5.37 10.27", "O 9.70 1.67 10.27", "O -1.60 9.08 10.27", "O -2.35 5.44 10.08", "O 3.30 1.73 10.08", "O 3.97 9.14 10.08", "Zr -0.64 11.10 9.99", "Zr -1.31 3.69 9.99", "Zr 5.01 7.39 9.99", "O 5.70 1.47 9.68", "O 6.37 8.88 9.68", "O 0.05 5.18 9.68", "Zr 4.53 3.27 9.66", "Zr 5.20 10.68 9.66", "Zr -1.12 6.98 9.66", "O 0.22 0.16 9.48", "O 6.54 3.86 9.48", "O 0.89 7.57 9.48", "Zr 7.63 2.03 9.48", "Zr 1.98 5.74 9.48", "Zr -3.67 9.44 9.48", "Zr 1.47 1.72 9.17", "Zr 2.14 9.13 9.17", "Zr 7.79 5.43 9.17", "O 2.51 3.81 8.86", "O 8.16 0.11 8.86", "O -3.14 7.52 8.86", "O 8.92 3.54 8.68", "O -2.38 10.95 8.68", "O 3.27 7.24 8.68", "O -0.25 2.71 8.43", "O 0.42 10.12 8.43", "O 6.07 6.42 8.43", "O 4.56 2.98 7.61", "O 5.23 10.39 7.61", "O -1.09 6.69 7.61", "O 1.65 5.69 7.26", "O 7.30 1.98 7.26", "O -4.00 9.39 7.26", "O 1.81 1.87 7.08", "O 2.48 9.28 7.08", "O 8.13 5.58 7.08"]}, "beyond_DFT": {"method": "The RPA is exact exchange and the random-phase approximation's correlation on PBEsol's orbitals, in our DFT code, as single points without spin on the r²SCAN+rVV10 structures, and rSE adds renormalised single excitations. The slabs have one shifted k-point, or 2×2 where that needed a large correction, and 10 Å or more of vacuum, and the response a cutoff of 200 eV, with our DFT code's own corrections for the mesh and that cutoff. A 2×2 mesh moved three such energies by at most 2%, and six with large corrections by 1 to 22% (about 0.02 eV at most). 400 eV moved three on Si(100) by about 1%. These values haven't been checked against measurements.", "k_mesh": "1×1", "reaction": "HBr(g) → HBr(surface, split or whole)", "mean_from_the_starting_surface_eV": {"RPA": -1.28, "RPA+rSE": -1.34}, "doubts": ["rSE may overbind on a metal with an empty d shell: against 13 measured adsorptions on TiO₂ it did so by a mean 29% (0.23 eV), where the plain RPA erred by 8%."]}, "run_times": ["r²SCAN+rVV10 relaxation of the starting surface in our DFT code, with other functionals' single points (108 atoms): 527 s on 16 vCPUs (AMD EPYC).", "r²SCAN+rVV10 relaxations of a gas in our DFT code, with other functionals' single points, 3 runs (2 to 5 atoms): 222 to 800 s each on 8 vCPUs (AMD EPYC, Intel Xeon).", "relaxations with the treatment undone, on the learned potential PET-MAD-S (1.6): 24 s on 16 vCPUs (Intel Xeon 6975P-C).", "HSE06 single points in our DFT code, from r²SCAN+rVV10's states (108 atoms): 49 s on one H200.", "basin hopping on the learned potentials PET-MAD-XS and PET-MAD-S (1.6), 5 runs (126 atoms): 2,867 to 4,751 s each on 16 vCPUs (AMD EPYC, Intel Xeon).", "random changes to structures, with no calculation: 6 s on 4 vCPUs (AMD EPYC).", "relaxations with a learned potential, and not DFT, 5 runs (126 atoms): 1 to 32 s each on one shared H100.", "r²SCAN+rVV10 relaxations of a coverage's candidates in our DFT code, with other functionals' single points (126 atoms): 2,633 s on 16 vCPUs (AMD EPYC).", "r²SCAN+rVV10 relaxations of the surfaces that products leave behind, in our DFT code, with other functionals' single points (121 atoms): 3,447 s on 16 vCPUs (Intel Xeon).", "HSE06 single points in our DFT code, from r²SCAN+rVV10's states (123 atoms): 160 s on one H100.", "the RPA on PBEsol's orbitals, in our DFT code (126 atoms): 76 s on one H100.", "the RPA on PBEsol's orbitals, in our DFT code, 2 runs (2 to 108 atoms): 13 to 57 s each on one H200."]}